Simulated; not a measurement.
{"formula": "PdPt2Te4", "space_group": "C2/m", "property": "relaxed structure and formation energy", "method": {"name": "r²SCAN", "program": "our DFT code", "known_error": "On compounds other than oxides and halides in our tests, it missed measured formation enthalpies by 0.06 eV per atom and volumes by 1.6% on average. Its competing phases and elements may have used any of our builds. Put on one zero, their energies agreed within 0.13 meV per atom in nine of ten, but about one magnetic run in fifty ended in another state."}, "notes": ["A learned potential took the relaxation's first steps, and DFT finished it. No distortion of lower symmetry was looked for, except any that an order of spins or orbitals brings, so the crystal may be unstable against one.", "The values with spin–orbit coupling rest on a further run, with no atom moved. All the others leave it out. In our tests on six compounds, our DFT code and VASP differed by 0.01 eV per atom on average in the coupling's effect on the formation energy.", "The hull is built from a list of measured and predicted phases of these elements, in the same method. Most of those were relaxed by a learned potential and then loosely by DFT, which in a few left the potential's cell as it was.", "In our tests the cohesive energies of 22 transition metals missed by 0.4 eV per atom on average, and a compound carries its elements' errors in proportion.", "The states at the Fermi level are averaged over about 0.1 eV.", "A label such as Te1 counts that element's sites, in the structure's order.", "The formation energy is relative to fcc Pd (ferromagnetic in r²SCAN, unlike the real metal; the moments lower that metal by about 10 meV per Pd atom), fcc Pt and trigonal Te.", "Our list of phases has no other structure of this formula, so none was compared."], "structure": {"cell": {"a": 13.599, "b": 4.147, "c": 7.017, "beta": 121.31}, "sites": [["Pd", "2a", 0, 0, 0], ["Pt", "4i", 0.2543, 0, 0.2637], ["Te", "4i", 0.1281, 0, 0.4658], ["Te", "4i", 0.3653, 0, 0.0316]], "relaxed_in": "r²SCAN", "before_relaxation": {"source": "a calculated one from the Alexandria database", "space_group": "C2/m", "cell": {"a": 13.412, "b": 4.2, "c": 7.083, "beta": 121.23}, "sites": [["Pd", "2a", 0, 0, 0], ["Pt", "4i", 0.2562, 0, 0.2657], ["Te", "4i", 0.1261, 0, 0.4667], ["Te", "4i", 0.3652, 0, 0.0281]]}}, "values": {"formation_energy_eV_per_atom": -0.34, "energy_above_hull_meV_per_atom": 78, "cohesive_energy_eV_per_atom": 3.85, "band_gap_eV": 0.0, "states_at_fermi_level_per_eV_per_atom": 0.36, "unenhanced_sommerfeld_coefficient_mJ_per_K2_per_mol_of_atoms": 0.84, "density_g_per_cm3": 9.89, "volume_Å3_per_atom": 24.15, "magnetic_order": "none", "formation_energy_with_spin_orbit_eV_per_atom": -0.312, "band_gap_with_spin_orbit_eV": 0.0, "states_at_fermi_level_with_spin_orbit_per_eV_per_atom": 0.42, "dimensions_of_bonding": 3, "is_polar": false, "nearest_neighbours_Å": {"Pt–Te": 2.7, "Pd–Te": 2.79}, "neighbours": {"Pd": "6 Te (2 at 2.79 and 4 at 2.85 Å) and 2 Pt at 2.96 Å [PdTe₆ octahedron, angles 87 to 93°]", "Pt": "6 Te (2 at 2.70, 2 at 2.74 and 2 at 2.78 Å) and 1 Pd at 2.96 Å [PtTe₆ octahedron, angles 81 to 100°]", "Te1": "3 Pt (2 at 2.70 and 1 at 2.74 Å) and 1 Pd at 2.79 Å", "Te2": "3 Pt (1 at 2.74 and 2 at 2.78 Å) and 2 Pd at 2.85 Å"}, "shortest_distances_of_other_pairs_Å": {"Pt–Pt": 3.96}, "lowest_mixture_of_other_formulas": [{"formula": "Pt2Te3", "space_group": "R-3m", "share_of_atoms": 0.476, "formation_energy_eV_per_atom": -0.421, "structure_is_from": "the Materials Project"}, {"formula": "PtTe2", "space_group": "P-3m1", "share_of_atoms": 0.286, "formation_energy_eV_per_atom": -0.429, "structure_is_from": "the Materials Project"}, {"formula": "Pd3Te2", "space_group": "R32", "share_of_atoms": 0.238, "formation_energy_eV_per_atom": -0.398, "structure_is_from": "OQMD"}], "energy_above_that_mixture_meV_per_atom": 78}, "notes_on_the_results": {"notes": ["Through its 6 Te, Pd shares faces with 2 Pt, edges with 2 Pd, and corners with 12 Pt. Through its 6 Te, Pt shares a face with 1 Pd, edges with 6 Pt, and corners with 6 Pd.", "No lower state came from starting with parallel or opposed spins."]}, "run_times": {"relaxation_and_ground_state": ["The learned potential PET-MAD, first guess at the structure, which DFT may not use (7 atoms): 17 s on 4 vCPUs (AMD EPYC).", "Our DFT code, r²SCAN single point, 8 runs (7 atoms): from 11 s (200 k-points, light settings) to 26 s (200 k-points, spin-polarised, light settings) on 4 vCPUs (AMD EPYC), summing to 2.3 min.", "Our DFT code, r²SCAN single point, 5 runs: from 11 s (7 atoms, 560 k-points) to 20 s (14 atoms, 120 k-points, spin-polarised, light settings) on 16 vCPUs (AMD EPYC), summing to 78 s.", "Our DFT code, r²SCAN relaxation (7 atoms, 240 k-points, 6 steps): 14 s on 16 vCPUs (AMD EPYC).", "Our DFT code, r²SCAN single point with band energies (7 atoms, 288 k-points, bands at 372 k-points): 20 s on 16 vCPUs (AMD EPYC).", "Our DFT code, r²SCAN single point with density of states (7 atoms, 135 k-points, 1,080-point k-mesh for the density of states): 12 s on 16 vCPUs (AMD EPYC).", "Our DFT code, r²SCAN+SOC single point with density of states (7 atoms, 135 k-points, 1,080-point k-mesh for the density of states): 40 s on 16 vCPUs (AMD EPYC).", "Together these used 54 vCPU-minutes."]}}